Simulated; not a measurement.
{"material": "amorphous Al₀.₇Be₀.₃O₁.₃₅ on 4H-SiC", "family": "amorphous insulators on GaN and silicon carbide", "design": {"channel": "4H-SiC", "host": "Al", "guest": "Be", "share": 0.3, "nitrogen": 0}, "what": "one cell of amorphous Al₀.₇Be₀.₃O₁.₃₅", "formula": "Al40Be17O77", "method": "Quenched from the melt with the learned potential PET-MAD, which also gave the vibrations, and relaxed with its cell in r²SCAN (our DFT code). The gap with vibrations is from one snapshot, so its difference from the gap at rest is noisy. A gap is at Γ. It passes over one filled level for every 20 anions, and up to as many empty ones that are spread over fewer than ten atoms. Our DFT code is version 0.2.0, and VASP is version 6.6.1, in our patched build r10. PET-MAD gives forces in two ways, as the gradient of its energy and by a quicker direct prediction, which needn't agree with it. This cell was quenched with the gradient, and the glasses in the method's own check against measurements with the direct forces. The optical permittivity is from r²SCAN in VASP.", "check_against_measurements": {"summary": "Barriers for holes were compared with 18 photoemission values from three groups, mostly of simple oxides on GaN. A change of insulator within one group's values was 0.63 eV off, against 1.03 eV for predicting no change, but among the metal oxides alone it was hardly better than predicting no change. Barriers for electrons failed the same check (1.6 eV off, no better than no change), and oxynitrides, the interface's own dipole and the other properties are unchecked.", "properties": {"barrier for holes": {"bar": "missed, with an error in a change of 0.63 eV, where 0.5 was allowed and predicting no change gives 1.03", "least_change_taken_as_resolved": "0.65 eV"}}, "failed": {"barrier for electrons": "an error in a change of 1.63 eV, against a bar of 0.50 and 1.60 for predicting no change"}}, "known_limit": "Against 12 measured cases on GaN and SiC, ten of this method's conduction edges were within about 0.8 eV, as often high as low. MgO's was about 3 eV too low, and that of an oxide of Al and Ti 1.5 eV too high. So a change in the barrier for electrons between insulators was no better than predicting none.", "caveats": ["By our own rule, a cell is partly crystallised if its cations' strongest Bragg peak is over half a perfect crystal's. Glassy ones have 0.15 to 0.4 of it, and some lie between.", "The hybrid's gaps of these glasses can miss those of real films by about 2 eV either way. Silica's is 9.9 eV against a measured 8.9 (Afanas'ev and Stesmans, 2000), and MgO's barriers on GaN are 2.3 eV for holes and 0.1 for electrons, against a measured 1.2 and 2.8 (Supardan and colleagues, 2019)."], "quench_ps": 14.1, "partly_crystallised": false, "density_g_cm3": 2.672, "optical_permittivity_zz": 2.561, "gap_ev": {"r2scan": 4.547, "hse06": 5.633, "dielectric_dependent_pbe0": 7.789, "dielectric_dependent_pbe0_with_vibrations": 7.363}, "cations": {"Al": {"anions_around": 4.225, "median_bond_angstrom": 1.784}, "Be": {"anions_around": 3.471, "median_bond_angstrom": 1.592}}, "largest_force_left_ev_angstrom": 0.033, "structure_from_learned_potential": {"lattice_angstrom": [[11.55, 0.0, 0.0], [0.0, 11.55, 0.0], [0.0, 0.0, 11.55]], "sites_fractional": [["Al", 0.157, 0.8353, 0.5853], ["O", 0.3836, 0.9813, 0.7814], ["O", 0.1033, 0.6124, 0.1715], ["Al", 0.7034, 0.854, 0.2029], ["O", 0.5595, 0.8746, 0.216], ["O", 0.3241, 0.5376, 0.6874], ["O", 0.3832, 0.4001, 0.485], ["O", 0.911, 0.1882, 0.6679], ["Al", 0.8435, 0.088, 0.7623], ["Al", 0.2669, 0.889, 0.1526], ["O", 0.7003, 0.7251, 0.4265], ["Al", 0.0147, 0.2711, 0.7473], ["Al", 0.9185, 0.9368, 0.5846], ["Be", 0.9591, 0.7078, 0.472], ["O", 0.4445, 0.2128, 0.3396], ["O", 0.7234, 0.7015, 0.1927], ["Be", 0.2627, 0.4427, 0.4104], ["Al", 0.9991, 0.5375, 0.7991], ["O", 0.3405, 0.8766, 0.0161], ["O", 0.5757, 0.9635, 0.9349], ["Al", 0.6, 0.4896, 0.9134], ["O", 0.545, 0.7914, 0.6297], ["O", 0.0953, 0.3648, 0.0941], ["Al", 0.2909, 0.9725, 0.9062], ["Al", 0.5154, 0.0455, 0.8222], ["O", 0.8628, 0.6004, 0.7612], ["O", 0.8374, 0.267, 0.0656], ["Al", 0.9107, 0.168, 0.9722], ["Be", 0.8582, 0.5402, 0.6354], ["Al", 0.6795, 0.8796, 0.6705], ["O", 0.8127, 0.9609, 0.6897], ["O", 0.9439, 0.0497, 0.0708], ["O", 0.9595, 0.0563, 0.852], ["O", 0.2934, 0.1268, 0.933], ["O", 0.539, 0.5748, 0.5309], ["Be", 0.8819, 0.4496, 0.2647], ["Al", 0.3147, 0.4771, 0.9556], ["O", 0.3031, 0.5539, 0.3424], ["Be", 0.9259, 0.1898, 0.5308], ["O", 0.2854, 0.4741, 0.1075], ["Al", 0.4526, 0.5532, 0.3934], ["O", 0.879, 0.8152, 0.5119], ["O", 0.2212, 0.3645, 0.8967], ["Al", 0.7647, 0.4098, 0.0676], ["Al", 0.2619, 0.5921, 0.2], ["O", 0.0339, 0.5057, 0.9405], ["O", 0.885, 0.4941, 0.1399], ["Be", 0.6472, 0.6492, 0.0945], ["Al", 0.4163, 0.8459, 0.703], ["O", 0.809, 0.1607, 0.2719], ["O", 0.2899, 0.6319, 0.9151], ["O", 0.528, 0.3827, 0.6709], ["Al", 0.7837, 0.6478, 0.3232], ["Al", 0.0826, 0.3415, 0.4011], ["Al", 0.5524, 0.0304, 0.553], ["O", 0.1374, 0.84, 0.2115], ["Al", 0.4467, 0.794, 0.2611], ["Be", 0.0892, 0.3645, 0.9556], ["Al", 0.2601, 0.2334, 0.8227], ["O", 0.788, 0.911, 0.3168], ["Al", 0.3162, 0.9808, 0.4125], ["O", 0.2825, 0.2345, 0.1402], ["O", 0.9197, 0.051, 0.4815], ["Al", 0.0284, 0.5006, 0.0921], ["O", 0.0596, 0.2095, 0.4745], ["Al", 0.7547, 0.3997, 0.4671], ["O", 0.2149, 0.343, 0.3182], ["O", 0.1627, 0.9249, 0.8589], ["Al", 0.0528, 0.971, 0.1524], ["O", 0.2775, 0.7823, 0.6731], ["O", 0.1387, 0.1696, 0.7481], ["Al", 0.3776, 0.4098, 0.6432], ["Al", 0.5896, 0.8114, 0.9025], ["O", 0.3504, 0.7143, 0.1553], ["Al", 0.3073, 0.2198, 0.289], ["Al", 0.394, 0.7317, 0.986], ["O", 0.5523, 0.7205, 0.0211], ["O", 0.3458, 0.9077, 0.2826], ["O", 0.5893, 0.9988, 0.7017], ["Be", 0.2526, 0.1349, 0.0624], ["O", 0.1804, 0.9444, 0.4797], ["O", 0.6716, 0.9324, 0.5153], ["O", 0.6848, 0.3647, 0.9316], ["O", 0.4208, 0.9647, 0.5189], ["Al", 0.8697, 0.0363, 0.3309], ["O", 0.637, 0.5698, 0.7847], ["O", 0.143, 0.456, 0.4871], ["O", 0.5407, 0.1931, 0.828], ["O", 0.8408, 0.2762, 0.4673], ["O", 0.0524, 0.9295, 0.6565], ["O", 0.9632, 0.3541, 0.3075], ["Be", 0.7437, 0.6542, 0.7906], ["Al", 0.5655, 0.7225, 0.4962], ["O", 0.4571, 0.4623, 0.9261], ["O", 0.0018, 0.2744, 0.9003], ["Be", 0.6477, 0.0158, 0.0386], ["Al", 0.6089, 0.5054, 0.6487], ["Al", 0.0217, 0.7413, 0.213], ["O", 0.6918, 0.3492, 0.1917], ["O", 0.5289, 0.182, 0.5725], ["O", 0.7416, 0.9259, 0.0733], ["Be", 0.7592, 0.8511, 0.441], ["Be", 0.8725, 0.9359, 0.0667], ["O", 0.1099, 0.6158, 0.7246], ["O", 0.7486, 0.4726, 0.5991], ["O", 0.4591, 0.7156, 0.3887], ["O", 0.3548, 0.2728, 0.7111], ["O", 0.9328, 0.6939, 0.3287], ["O", 0.9495, 0.8433, 0.1221], ["Be", 0.8683, 0.2597, 0.3367], ["O", 0.6202, 0.3568, 0.4148], ["Be", 0.7406, 0.2183, 0.1572], ["Be", 0.6126, 0.4071, 0.2823], ["O", 0.6872, 0.5452, 0.0282], ["Al", 0.0998, 0.0692, 0.4177], ["Al", 0.4967, 0.2826, 0.4584], ["O", 0.0996, 0.716, 0.5122], ["O", 0.773, 0.1474, 0.8777], ["Be", 0.4989, 0.2508, 0.7036], ["O", 0.4525, 0.7763, 0.839], ["O", 0.2404, 0.1053, 0.361], ["Al", 0.0851, 0.0209, 0.7802], ["O", 0.6453, 0.1448, 0.0689], ["Al", 0.257, 0.6473, 0.7603], ["O", 0.7935, 0.4986, 0.353], ["Al", 0.0857, 0.5707, 0.5727], ["Al", 0.6529, 0.22, 0.9334], ["O", 0.9371, 0.5838, 0.5399], ["O", 0.5375, 0.5134, 0.2778], ["O", 0.0026, 0.4166, 0.7046], ["O", 0.1941, 0.0216, 0.1068], ["O", 0.7035, 0.7857, 0.8014], ["O", 0.0189, 0.0289, 0.2917], ["Be", 0.218, 0.3559, 0.1454]]}, "structure_after_r2scan": {"lattice_angstrom": [[11.79, 0.047, -0.147], [0.047, 11.392, 0.148], [-0.147, 0.148, 11.408]], "sites_fractional": [["Al", 0.1526, 0.8309, 0.5877], ["O", 0.3833, 0.989, 0.7755], ["O", 0.1024, 0.608, 0.1751], ["Al", 0.7, 0.8555, 0.2038], ["O", 0.5592, 0.8823, 0.2113], ["O", 0.3143, 0.5362, 0.6839], ["O", 0.3848, 0.3994, 0.4836], ["O", 0.9154, 0.1915, 0.6673], ["Al", 0.848, 0.0887, 0.7625], ["Al", 0.2635, 0.8876, 0.1514], ["O", 0.7012, 0.723, 0.4317], ["Al", 0.0188, 0.2749, 0.745], ["Al", 0.915, 0.9346, 0.5884], ["Be", 0.959, 0.7068, 0.4747], ["O", 0.4445, 0.209, 0.3419], ["O", 0.7175, 0.7013, 0.1963], ["Be", 0.2626, 0.4444, 0.411], ["Al", 0.0005, 0.5455, 0.7986], ["O", 0.3403, 0.8822, 0.0161], ["O", 0.5751, 0.9618, 0.9388], ["Al", 0.5946, 0.4903, 0.9141], ["O", 0.549, 0.7862, 0.6292], ["O", 0.0956, 0.3628, 0.0955], ["Al", 0.2941, 0.9755, 0.8985], ["Al", 0.5147, 0.044, 0.8223], ["O", 0.8604, 0.5994, 0.7606], ["O", 0.8384, 0.2709, 0.0626], ["Al", 0.9126, 0.1722, 0.9722], ["Be", 0.8524, 0.5444, 0.6331], ["Al", 0.6805, 0.8767, 0.674], ["O", 0.8119, 0.9598, 0.6932], ["O", 0.942, 0.0511, 0.0734], ["O", 0.9644, 0.0552, 0.8528], ["O", 0.2923, 0.1279, 0.9339], ["O", 0.5386, 0.5699, 0.5278], ["Be", 0.8828, 0.4558, 0.2649], ["Al", 0.3159, 0.4774, 0.9564], ["O", 0.3035, 0.5574, 0.3429], ["Be", 0.9259, 0.1867, 0.5287], ["O", 0.2835, 0.4755, 0.1079], ["Al", 0.4526, 0.5525, 0.3879], ["O", 0.8761, 0.8128, 0.5159], ["O", 0.2206, 0.367, 0.8971], ["Al", 0.7647, 0.4127, 0.0658], ["Al", 0.2593, 0.5947, 0.1984], ["O", 0.0342, 0.5088, 0.9414], ["O", 0.8844, 0.4984, 0.1365], ["Be", 0.6404, 0.6466, 0.0994], ["Al", 0.4177, 0.8537, 0.69], ["O", 0.8157, 0.1611, 0.2699], ["O", 0.2923, 0.6347, 0.9134], ["O", 0.5263, 0.3825, 0.6739], ["Al", 0.7851, 0.6508, 0.3276], ["Al", 0.0859, 0.34, 0.3989], ["Al", 0.551, 0.0286, 0.5539], ["O", 0.1392, 0.8352, 0.2137], ["Al", 0.4486, 0.7995, 0.2546], ["Be", 0.0911, 0.367, 0.9552], ["Al", 0.2597, 0.2367, 0.8217], ["O", 0.7855, 0.9102, 0.3182], ["Al", 0.3157, 0.9748, 0.4161], ["O", 0.2821, 0.2343, 0.1401], ["O", 0.9101, 0.0511, 0.4841], ["Al", 0.0259, 0.4985, 0.0938], ["O", 0.0587, 0.2043, 0.4712], ["Al", 0.7533, 0.3979, 0.4658], ["O", 0.2162, 0.3433, 0.3179], ["O", 0.1685, 0.9238, 0.8539], ["Al", 0.0522, 0.9691, 0.1545], ["O", 0.2794, 0.7846, 0.6696], ["O", 0.1393, 0.1727, 0.7468], ["Al", 0.3784, 0.4121, 0.6429], ["Al", 0.5868, 0.8093, 0.9034], ["O", 0.3475, 0.7177, 0.1542], ["Al", 0.309, 0.2192, 0.2904], ["Al", 0.3925, 0.7365, 0.9831], ["O", 0.5456, 0.7192, 0.0247], ["O", 0.3466, 0.9097, 0.2822], ["O", 0.586, 0.991, 0.7047], ["Be", 0.2499, 0.1343, 0.0626], ["O", 0.1831, 0.9402, 0.4811], ["O", 0.6692, 0.9345, 0.5156], ["O", 0.6828, 0.3669, 0.9296], ["O", 0.4191, 0.9567, 0.5297], ["Al", 0.8716, 0.0326, 0.332], ["O", 0.6371, 0.5683, 0.7837], ["O", 0.1445, 0.454, 0.4859], ["O", 0.5446, 0.1913, 0.8284], ["O", 0.8429, 0.2776, 0.4644], ["O", 0.0504, 0.9292, 0.6549], ["O", 0.9655, 0.358, 0.306], ["Be", 0.743, 0.6502, 0.7967], ["Al", 0.5673, 0.7193, 0.4953], ["O", 0.4552, 0.4617, 0.9269], ["O", 0.0038, 0.2771, 0.8989], ["Be", 0.6489, 0.0141, 0.0406], ["Al", 0.6108, 0.5012, 0.6486], ["Al", 0.0238, 0.7379, 0.2162], ["O", 0.6948, 0.3497, 0.1911], ["O", 0.5266, 0.1803, 0.5758], ["O", 0.7445, 0.9243, 0.0736], ["Be", 0.7567, 0.8516, 0.4448], ["Be", 0.8726, 0.9354, 0.0678], ["O", 0.1089, 0.6259, 0.7276], ["O", 0.7474, 0.4707, 0.5989], ["O", 0.4649, 0.7161, 0.3824], ["O", 0.3556, 0.2731, 0.7128], ["O", 0.9317, 0.6941, 0.3296], ["O", 0.9525, 0.8413, 0.1214], ["Be", 0.8724, 0.2618, 0.3342], ["O", 0.6203, 0.3538, 0.4148], ["Be", 0.7454, 0.2181, 0.1557], ["Be", 0.6111, 0.4044, 0.2776], ["O", 0.684, 0.5484, 0.0274], ["Al", 0.1057, 0.0666, 0.4165], ["Al", 0.4969, 0.2834, 0.4582], ["O", 0.0946, 0.7123, 0.5134], ["O", 0.7786, 0.1516, 0.8742], ["Be", 0.4971, 0.2497, 0.706], ["O", 0.452, 0.7828, 0.8356], ["O", 0.2422, 0.1041, 0.3633], ["Al", 0.0852, 0.0216, 0.7787], ["O", 0.652, 0.1442, 0.0684], ["Al", 0.2564, 0.65, 0.7577], ["O", 0.793, 0.4988, 0.3517], ["Al", 0.0821, 0.5602, 0.5789], ["Al", 0.659, 0.2195, 0.9305], ["O", 0.9355, 0.5806, 0.5408], ["O", 0.5313, 0.5086, 0.271], ["O", 0.0187, 0.4249, 0.7013], ["O", 0.188, 0.0228, 0.1087], ["O", 0.7028, 0.7828, 0.8091], ["O", 0.0183, 0.0206, 0.2972], ["Be", 0.2173, 0.3563, 0.1463]]}, "run_times": ["r²SCAN and HSE06 on the channel's crystal in our DFT code (8 atoms): 8 s on 16 vCPUs (Intel Xeon).", "melt and quench of the insulator on the channel with PET-MAD, 10 runs (300 atoms): 717 to 1,975 s each on 16 vCPUs (AMD EPYC, Intel Xeon).", "r²SCAN relaxation of the stack in our DFT code, 10 runs (396 atoms): 125 to 589 s each on 16 vCPUs (AMD EPYC, Intel Xeon).", "melt, quench and vibrations of the glass with PET-MAD, on its energy's gradient, 6 runs (134 atoms): 3,605 to 5,161 s each on 4 vCPUs (AMD EPYC).", "r²SCAN relaxation of the glass in our DFT code, 6 runs (134 atoms): 133 to 531 s each on 16 vCPUs (AMD EPYC, Intel Xeon).", "levels of the glass in our DFT code, once with HSE06 and twice with dielectric-dependent PBE0, 6 runs (134 atoms): 140 to 253 s each on 16 vCPUs (AMD EPYC)."]}